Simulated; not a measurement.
{"formula": "InZrI6", "space_group": "C2", "property": "one free layer's structure and bands, and the energy to peel it off the crystal", "method": {"name": "r²SCAN+rVV10, with HSE06 for the gap that is marked so", "program": "dft", "known_error": "Layers with moments or a Hubbard U are all but untested against measurement, and in our tests of r²SCAN+rVV10 on others its exfoliation energies lay within the wide scatter of measurements for three crystals and 35% under the one measurement for a fourth, the gaps of 11 monolayers were on average a fifth narrower than tunnelling spectra give on a substrate (which itself narrows them), and the ionisation energies of three dichalcogenides were within 0.15 eV of the usual values on a substrate, so that with the narrow gaps their affinities came out 0.4 to 0.6 eV too large, while wide-gap BN's ionisation energy was 1.5 eV too small. Those tests were all without HSE06."}, "notes": ["The layer's other figures leave out spin–orbit coupling.", "The free layer keeps the order of spins that it has within the crystal, though the crystal as a whole is antiferromagnetic, and no other was tried.", "The shortest contact between the crystal's layers is I–I.", "The layer was relaxed with about 14 Å of vacuum between its images, keeping its symmetry, and wasn't tested for distortions or unstable vibrations. Its cell is converged to about 0.3% by its stress, with any steps made between relaxations in fixed cells.", "The space group and the ground state are the bulk crystal's, as are the sizes of the errors in the later notes, though their warnings about the method hold for the layer too.", "The remaining notes are on the crystal's structure and ground state.", "With spin–orbit coupling a gap in r²SCAN+rVV10 is usually too narrow, so it needn't be nearer the real one than the gap without.", "r²SCAN+rVV10 can choose the wrong magnetic order, or give one to a crystal that really has none."], "caution": "Some of these results are doubtful; see the notes after them.", "structure": {"free_layer": {"layer_group_in_its_standard_setting": "p312", "cell": {"a": 7.42, "b": 7.42, "gamma": 120.0}, "columns": ["element", "x", "y", "height_Å", "moment_within_its_sphere_μB"], "atoms": [["In", 0.3333, 0.6667, 0.0, 0.21], ["Zr", 0.0, 0.0, 0.0, 0.26], ["I", 0.006, 0.3186, -1.674, 0.03], ["I", 0.3127, 0.994, -1.674, 0.03], ["I", 0.6814, 0.6873, -1.674, 0.03], ["I", 0.006, 0.6873, 1.674, 0.03], ["I", 0.3127, 0.3186, 1.674, 0.03], ["I", 0.6814, 0.994, 1.674, 0.03]], "relaxed_in": "r²SCAN+rVV10"}, "bulk_crystal": {"cell": {"a": 7.4, "b": 12.804, "c": 7.215, "beta": 109.98}, "sites": [["In", "2a", 0, 0, 0], ["Zr", "2a", 0, 0.6667, 0], ["I", "4c", 0.237, 0.8263, 0.2491], ["I", "4c", 0.2424, 0.5092, 0.2469], ["I", "4c", 0.2365, 0.666, 0.7564]], "relaxed_in": "r²SCAN+rVV10", "starting_structure": "a calculated one from the Open Quantum Materials Database"}}, "values": {"exfoliation_energy_meV_per_Å2": 12.1, "exfoliation_energy_meV_per_atom": 71, "exfoliation_energy_from_a_better_stacking_meV_per_Å2": 12.5, "layer_band_gap_eV": 0.16, "layer_gap_is_direct": false, "layer_least_direct_gap_within_one_spin_eV": 0.82, "layer_valence_top_at": "a point 0.4 of the way from Γ to K", "layer_conduction_bottom_at": "Γ", "layer_band_gap_with_spin_orbit_eV": 0.07, "layer_ionisation_energy_eV": 5.05, "layer_electron_affinity_eV": 4.89, "layer_magnetic_order": "ferromagnetic", "layer_net_moment_μB_per_formula_unit": 1.0, "layer_thickness_between_outermost_nuclei_Å": 3.35, "layer_strain_when_freed_percent": 0.3, "layer_spacing_in_the_crystal_Å": 6.78, "shortest_contact_between_layers_Å": 4.13}, "ground_state": {"method": "r²SCAN+rVV10", "program": "dft", "energy_above_hull_meV_per_atom": 27, "magnetic_order": "antiferromagnetic"}, "notes_on_the_results": {"notes": ["By an estimate from runs of rigid layers, the crystal would gain 0.4 meV/Å² by sliding its layers to another stacking.", "The edges of the layer's gap belong to opposite spins.", "Where the edges lie is less sure than the gap, since other valleys may come close.", "In HSE06, by the DFT code, at the same positions and without spin–orbit coupling, the layer's gap is zero. The moments change markedly in HSE06: one on Zr is 0.00 μB, against 0.26 μB in r²SCAN+rVV10. The crystal's gap in HSE06 is 0.39 eV.", "In the DFT code's r²SCAN+rVV10, the layer's gap is 0.07 eV with spin–orbit coupling and 0.16 eV without. The run with the coupling was started with the spins along the layer's normal.", "A gap from a run that may have left the layer's own state isn't given as a value.", "The remaining notes are on the crystal's structure and ground state.", "In r²SCAN+rVV10, a gap as narrow as this crystal's is often half the real one, or less."]}, "run_times": {"this_property": ["r²SCAN+rVV10 single point, 7 runs (16 atoms, 75 k-points, spin-polarised): 37 s to 1.8 min each on 16 vCPUs (Intel Xeon), summing to 9.6 min.", "r²SCAN+rVV10 single point, 2 runs (8 atoms, 25 k-points, spin-polarised, cell with vacuum): 39 to 49 s each on 4 vCPUs (Intel Xeon).", "r²SCAN+rVV10 relaxation in a fixed cell, 4 runs (8 atoms, 25 k-points, spin-polarised, cell with vacuum, 4 steps): 20 to 44 s each on 16 vCPUs (Intel Xeon), summing to 2.2 min.", "r²SCAN+rVV10 single point with band energies, 7 runs (8 atoms, spin-polarised, cell with vacuum): from 18 s (25 k-points, bands at 12 k-points) to 56 s (25 k-points, bands at 40 k-points) on 16 vCPUs (Intel Xeon), summing to 4.4 min.", "HSE06 single point with band energies (8 atoms, 12 k-points, bands at 3 k-points, spin-polarised, cell with vacuum): 67 s on 32 vCPUs (Intel Xeon).", "HSE06 single point with band energies, 2 runs (16 atoms, 12 k-points, spin-polarised): 3.1 min (bands at 7 k-points) and 3.8 min (bands at 8 k-points) on 16 vCPUs (Intel Xeon).", "r²SCAN+rVV10+SOC single point with band energies (8 atoms, 32 k-points, bands at 16 k-points, cell with vacuum): 56 s on 16 vCPUs (Intel Xeon).", "Together these used 7.1 vCPU-hours."]}}